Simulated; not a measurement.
{"formula": "La2NiN", "space_group": "Cmcm", "property": "orbital make-up of the electronic states", "method": {"name": "r²SCAN, with Löwdin's projections of the states", "program": "our DFT code", "known_error": "In our tests on 61 crystals, our DFT code and VASP agreed within 0.05 eV on a centre and 1 point on a share nine times in ten, but another choice of orbitals often changes a share by 10 to 60% of itself, and typically moves a centre by 0.1 eV, or by 0.3 for an early metal's d and 0.7 for a metal's p."}, "notes": ["Our DFT code projects the states on free atoms' orbitals, made orthogonal by Löwdin's method, and our own script averages over energy, so counts and shares are approximate.", "A shell's centre is the mean energy of the middle 80% of its filled states, over all its element's atoms, and its marks are the means around their 10% and 90% points. Its count includes its share of the bonds, so a formally empty shell has one too.", "What a shell has below the lowest energy that is counted, as in the 2s bands of N, O and F, is left out, so its count can be short.", "Energies are from the Fermi level, and states are counted down to −12 eV. A shell may have gaps between its marks, so its centre is a mean and needn't be a level. Weight in a distant band can pull a mark far out, and the centre too.", "Densities of states are of both spins, and are converged to about 5%, except beside narrow peaks and in dips. Those at the Fermi level are averaged over about 0.1 eV, so beside a steep edge they take in its tail.", "The rest of the states lies in shells that aren't named, such as most elements' outer s, or in no orbital, as between the atoms. Most metals' empty p shells aren't projected on, so their neighbours' counts and shares take in part of that weight.", "The d shell of La is wide enough to take in part of the neighbours' states, so its weight in the filled states and at the Fermi level can be too high.", "The f shell of La is empty in the free atom, so its count is mixed in from other states, and its weight in the filled states and at the Fermi level depends much on the projection."], "values": {"filled_shells": {"La 5d": {"electrons_per_atom": 1.9, "centre_eV": -2.28, "lower_mark_eV": -3.7, "upper_mark_eV": -0.4}, "La 4f": {"electrons_per_atom": 0.2, "centre_eV": -2.1, "lower_mark_eV": -3.2, "upper_mark_eV": -0.5}, "Ni 3d": {"electrons_per_atom": 8.9, "centre_eV": -1.95, "lower_mark_eV": -2.8, "upper_mark_eV": -1.1}, "N 2p": {"electrons_per_atom": 3.9, "centre_eV": -2.72, "lower_mark_eV": -3.5, "upper_mark_eV": -2.0}}, "states_at_the_fermi_level_per_eV_per_atom": 0.5, "mean_states_per_eV_per_atom_in_ranges_from_the_fermi_level": {"−1.5 to 0 eV": 0.7, "−0.3 to 0 eV": 0.47, "0 to 0.3 eV": 0.55, "0 to 1.5 eV": 0.74}, "shares_at_the_fermi_level_percent": {"La 5d": 56, "Ni 3d": 18, "La 4f": 7, "N 2p": 3, "the rest": 16}, "states_at_the_fermi_level_per_eV_per_atom_of_its_element": {"La 5d": 0.56, "La 4f": 0.065, "Ni 3d": 0.36, "N 2p": 0.065}}, "structure": {"cell": {"a": 3.823, "b": 22.382, "c": 3.826}, "sites": [["La", "4c", 0, 0.078, 0.25], ["La", "4c", 0, 0.3041, 0.25], ["Ni", "4c", 0, 0.4665, 0.25], ["N", "4c", 0, 0.1939, 0.25]], "relaxed_in": "r²SCAN", "starting_structure": "a calculated one from the Alexandria database"}, "ground_state": {"method": "r²SCAN", "program": "our DFT code", "energy_above_hull_meV_per_atom": 9, "magnetic_order": "none"}, "notes_on_the_results": {"notes": ["Within 1.5 eV of the Fermi level the density of states, per eV and atom and averaged over about 0.1 eV, is highest (1.57) at −1.40 eV. Within 1.5 eV of the Fermi level it is lowest (0.25) at −0.55 eV."]}, "run_times": {"this_property": ["Our DFT code, r²SCAN single point with density of states (8 atoms, 900 k-points, 17×17×17 k-mesh for the density of states): 44 s on 16 vCPUs (AMD EPYC)."]}}